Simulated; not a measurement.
{"formula": "Na2ZnS2", "space_group": "Ibam", "property": "vacancy", "of": {"defect": "S vacancy", "charge": 0}, "method": {"name": "r²SCAN supercell, relaxed in a fixed cell", "program": "dft", "known_error": "In 25 pure metals the vacancy's energy was 0.3 eV from the measured one on average and up to 1.1 eV off, and five vacancies other than O's in compounds with a gap were 0.2 to 1.1 eV too low; no alloy or metallic compound was checked, and of magnetic compounds only two oxides, whose O vacancies were 0.3 and 0.9 eV too high."}, "notes": ["It is in a supercell of 60 atoms that repeats every 11.5 Å.", "In the compound the chemical potential of S is at most its element's, and wherever it is lower, the vacancy costs less by as much.", "Only the neutral defect was calculated, though in a crystal with a gap a charged one may cost less.", "The remaining notes are on the crystal's structure and ground state.", "The gap in r²SCAN is typically 20 to 30% too narrow, by our tests."], "values": {"formation_energy_with_its_atom_put_in_its_element_eV": 3.42, "the_same_with_no_atom_moved_eV": 4.03, "element_as": "orthorhombic S₈ (space group Fddd)", "change_of_net_moment_muB": 0.0}, "structure": {"cell": {"a": 6.377, "b": 11.155, "c": 5.863}, "sites": [["Na", "8j", 0.1532, 0.3578, 0], ["Zn", "4a", 0, 0, 0.25], ["S", "8j", 0.2136, 0.1116, 0]], "relaxed_in": "r²SCAN", "starting_structure": "a calculated one from the Materials Project"}, "ground_state": {"method": "r²SCAN", "program": "dft", "energy_above_hull_meV_per_atom": 10, "magnetic_order": "none"}, "notes_on_the_results": {"notes": ["Relaxing moves the nearest atoms: 2 Zn by 0.36 Å inwards; 2 Na by between 0.10 Å inwards and 0.15 Å outwards. The only distance that shortens by 0.4 Å or more, to under 3.6 Å, is Zn–Zn, from 2.93 to 2.42 Å.", "The crystal's gap in r²SCAN is 3.10 eV, and the vacancy leaves 2.0 electrons in it, about 1.0 eV above the valence band.", "A learned potential (PET-OMat) gave DFT its first guess, and found no other low minimum by pushing the atoms around this vacancy. From the undistorted crystal, DFT reached the same energy."]}, "run_times": {"this_property": ["The learned potential PET-OMat, relaxations of a supercell with a vacancy (59 atoms, 1 defect position): 42 s on 16 vCPUs (AMD EPYC).", "r²SCAN relaxation in a fixed cell, 3 runs (4 k-points): from 15 s (59 atoms, 6 steps) to 32 s (59 atoms, 8 steps) on 16 vCPUs (AMD EPYC), summing to 63 s.", "r²SCAN single point, 6 runs (59 atoms): from 9 s (4 k-points) to 25 s (16 k-points) on 16 vCPUs (AMD EPYC), summing to 1.8 min.", "r²SCAN single point, 2 runs (10 atoms): 6 s (24 k-points) and 9 s (96 k-points) on 4 vCPUs (AMD EPYC).", "Together these used 58 vCPU-minutes.", "Its runs, timed or not, include those on the perfect crystal, but not any shared ones behind its element's energy."]}}